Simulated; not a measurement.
{"formula": "C20H18N4NiO6", "space_group": "P-1", "property": "effective masses", "method": {"name": "r²SCAN+rVV10 without spin–orbit coupling or phonons, as the bare bands' conductivity masses, averaged over each edge's carriers at 300 K", "program": "The DFT code and BoltzTraP2 26.3.1", "known_error": "We have no test on magnets or on bands as narrow as its electrons' and holes', whose masses depend strongly on the functional, and whose real carriers often hop as small polarons."}, "notes": ["A carrier's mass is the harmonic mean over directions.", "The distance to the next band is the least at one k-point, among the states within 0.1 eV of the edge.", "A density-of-states mass is that of one band with both spins which would hold as many carriers.", "The moments are held in their order, which a real crystal may have lost at 300 K. Another order, even of nearly the same energy, can halve or double a heavy mass.", "Values are capped at 50 mₑ. A heavier mass is only rough, and the interpolation's noise can make it far too light.", "Coordinates of k are in the reciprocal axes of the conventional cell.", "The remaining notes are on the crystal's structure and ground state.", "Without a U, the gap in r²SCAN+rVV10 of a compound with moments on an open d shell can be several times too narrow.", "r²SCAN+rVV10 can choose the wrong magnetic order, or give one to a crystal that really has none."], "caution": "Some of these results are doubtful; see the notes after them.", "structure": {"cell": {"a": 6.454, "b": 6.964, "c": 10.195, "alpha": 79.79, "beta": 81.82, "gamma": 74.73}, "sites": [["N", "2i", 0.2203, 0.7392, 0.0565], ["N", "2i", 0.3482, 0.7001, 0.1565], ["H", "2i", 0.0439, 0.4713, 0.3733], ["H", "2i", 0.0166, 0.7972, 0.4398], ["H", "2i", 0.1158, 0.9043, 0.7611], ["H", "2i", 0.1156, 0.5553, 0.9555], ["H", "2i", 0.224, 0.3845, 0.7889], ["H", "2i", 0.3024, 0.9781, 0.8006], ["H", "2i", 0.3528, 0.9139, 0.4151], ["H", "2i", 0.3883, 0.822, 0.1841], ["H", "2i", 0.3833, 0.2225, 0.4174], ["Ni", "1a", 0, 0, 0], ["C", "2i", 0.1001, 0.5842, 0.6165], ["C", "2i", 0.1341, 0.7346, 0.5121], ["C", "2i", 0.2063, 0.5624, 0.034], ["C", "2i", 0.2511, 0.5028, 0.7083], ["C", "2i", 0.3187, 0.1924, 0.1205], ["C", "2i", 0.3197, 0.4046, 0.1216], ["C", "2i", 0.322, 0.8019, 0.4989], ["C", "2i", 0.4135, 0.5009, 0.1991], ["C", "2i", 0.436, 0.5759, 0.6985], ["C", "2i", 0.4713, 0.7242, 0.5921], ["O", "2i", 0.1428, 0.0091, 0.8021], ["O", "2i", 0.1944, 0.1699, 0.042], ["O", "2i", 0.4318, 0.0509, 0.1956]], "relaxed_in": "r²SCAN+rVV10", "starting_structure": "a measured one from the Crystallography Open Database"}, "values": {"electron_mass_mₑ": 13, "electron_masses_by_direction_mₑ": {"at 9° from [110]": 6.5, "at 9° from the normal to the ab plane": 16, "at 7° from [1−10]": "over 50"}, "electron_density_of_states_mass_mₑ": 4.6, "effective_density_of_conduction_states_at_300_K_per_cm3": 2.5e+20, "conduction_bottom_at": "zone-boundary point k = (0.5, 0.5, 0)", "distance_to_the_next_conduction_band_of_its_spin_eV": 0.1, "distance_to_the_conduction_bottom_of_the_other_spin_eV": 0.11, "hole_mass_mₑ": 6.8, "hole_masses_by_direction_mₑ": {"at 6° from [1−10]": 2.7, "at 13° from [111]": 21, "at 16° from [11−1]": 48}, "hole_density_of_states_mass_mₑ": 7.2, "effective_density_of_valence_states_at_300_K_per_cm3": 4.8e+20, "valence_top_at": "zone-boundary point k = (0.5, 0.5, 0.5)", "distance_to_the_next_valence_band_of_its_spin_eV": 0.14, "distance_to_the_valence_top_of_the_other_spin_eV": 0.04}, "ground_state": {"method": "r²SCAN+rVV10", "program": "dft", "energy_above_hull_meV_per_atom": 189, "magnetic_order": "ferromagnetic", "kind_of_order_is_decided_in_this_method": false}, "notes_on_the_results": {"notes": ["Electrons, whose edge lies at the zone-boundary point k = (0.5, 0.5, 0): 6.53 mₑ at 9° from [110], 15.6 at 9° from the normal to the ab plane and 59 at 7° from [1−10], with a harmonic mean of 12.8. Their density-of-states mass, that of one band with both spins which would hold as many carriers as all their valleys do, is 4.63 mₑ. At the edge's own wavevector, the next band of its spin lies 0.21 eV higher. Among the states within 0.1 eV of the edge, that vertical distance falls to about 0.10 eV. The other spin's edge lies about 0.11 eV higher.", "HSE06 puts the valence top at zone-boundary point k = (0, 0, 0.5), so the holes' masses may differ from these.", "The remaining notes are on the crystal's structure and ground state.", "Its volume ends 5% smaller than in the measured structure from which it began. The calculation leaves out thermal and zero-point expansion.", "The magnetic order is undecided, since the lowest states are too close to rank with confidence."]}, "run_times": {"this_property": ["r²SCAN+rVV10 single point with band energies, 5 runs (49 atoms, 112 k-points, spin-polarised): from 51 s (bands at 71 k-points) to 2.4 min (bands at 306 k-points) on 16 vCPUs (AMD EPYC), summing to 8.2 min.", "BoltzTraP2, band interpolation and Boltzmann transport (49 atoms, 13 bands, 337 irreducible k-points): 5 s on 4 vCPUs (Intel Xeon).", "Together these used 2.2 vCPU-hours."]}}